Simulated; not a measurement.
{"formula": "Hf2ZrTi3N6", "space_group": "C2/m", "property": "Bader charges", "method": {"name": "r²SCAN, with Bader's analysis of the density", "program": "our DFT code", "known_error": "In our tests on over 100 crystals, our DFT code's and VASP's mean charges of an element differed by 0.01 e in the median, and by about 0.3 e at most, in perchlorates, where our DFT code's match a calculation with all the electrons."}, "notes": ["A Bader charge is not an oxidation state: in a salt it's usually smaller, and in an alloy it also counts how the atoms share the space.", "Our own script averages the atoms' charges, and gives any maximum of the density on a bond between two like atoms of a non-metal or metalloid to those atoms.", "Electrons between the atoms, as in an electride, count as an atom's unless the density has a maximum there.", "The values leave out spin–orbit coupling."], "values": {"mean_charges_e": {"Hf": 2.11, "Zr": 1.97, "Ti": 1.79, "N": -1.92}, "mean_basin_volumes_Å3": {"Hf": 10.6, "Zr": 10.9, "Ti": 8.2, "N": 11.9}}, "structure": {"cell": {"a": 5.411, "b": 9.374, "c": 5.36, "beta": 109.66}, "sites": [["Hf", "4g", 0, 0.3335, 0], ["Zr", "2a", 0, 0, 0], ["Ti", "2d", 0, 0.5, 0.5], ["Ti", "4h", 0, 0.1664, 0.5], ["N", "4i", 0.2509, 0, 0.7389], ["N", "8j", 0.2443, 0.331, 0.7397]], "relaxed_in": "r²SCAN", "starting_structure": "a calculated one from the Alexandria database"}, "ground_state": {"method": "r²SCAN", "program": "our DFT code", "energy_above_hull_meV_per_atom": 59, "magnetic_order": "none"}, "run_times": {"this_property": ["Our DFT code, r²SCAN single point with Bader charges (12 atoms, 9×9×9 k-mesh): 20 s on 16 vCPUs (AMD EPYC)."]}}